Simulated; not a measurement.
{"formula": "Fe2B2O5", "space_group": "P-1", "property": "magnetic order and moments", "units": {"net spin moment": "μB per formula unit", "spin moment of Fe": "μB"}, "notes": ["An atom's calculated moment is the spin within a sphere whose radius is about 0.4 of its shortest bond. That isn't what is measured: in an ionic crystal it leaves out part of the ion's spin, a tenth in one test. So no difference from a measured moment is worked out.", "A ground state's magnetic order is among collinear orders.", "A ground state's net spin moment is of the spins alone.", "A ground state's spin moment of Fe is of the spin within an atomic sphere.", "A hybrid's magnetic order is among a few collinear orders from r²SCAN's search.", "The starting structure is a calculated one from the Materials Project, with 18 atoms in the primitive cell.", "The ground states with a U are in r²SCAN+U (U = 2.5 eV on Fe) and PBE+U (U = 3.5 eV on Fe).", "Each ground state has the lowest of a few collinear magnetic orders, which needn't be the real crystal's.", "A method without structure_from relaxed the crystal itself. Its time sums all of its runs on this crystal, with any search of magnetic orders. A method with structure_from starts from that ground state, whose runs its time leaves out, and so does one with relaxed_again_from, which then relaxes the crystal by its own method. Runs on elements and free atoms, which many crystals share, are mostly left out too. Machines differ, so like runs' times can differ severalfold. K-points are counted before symmetry."], "caution": "Some of these results are doubtful; see the notes after them.", "calculated": {"the local density approximation": [{"method": "LDA", "program": "our DFT code", "qualified_as": {"net spin moment": "in its own antiferromagnetic order"}, "values": {"magnetic order": "antiferromagnetic", "net spin moment": 0.0, "spin moment of Fe": 3.28}, "vCPU_hours": 3.5, "longest_run": "Our DFT code, LDA single point with band energies (36 atoms, 300 k-points, bands at 227 k-points, spin-polarised): 63 s on 16 vCPUs (AMD EPYC)"}], "GGAs": [{"method": "AM05", "program": "VASP 6.6.1", "qualified_as": {"net spin moment": "in its own antiferromagnetic order"}, "values": {"magnetic order": "antiferromagnetic", "net spin moment": 0.0, "spin moment of Fe": 3.34}}, {"method": "BLYP", "program": "our DFT code", "qualified_as": {"net spin moment": "in its own antiferromagnetic order"}, "notes": ["The ground state's runs didn't search the filling of the open d or f shell, so a state of lower energy, perhaps with a gap, may have been missed."], "values": {"magnetic order": "antiferromagnetic", "net spin moment": 0.0, "spin moment of Fe": 3.36}, "vCPU_hours": 6.1, "longest_run": "Our DFT code, BLYP relaxation (72 atoms, 72 k-points, spin-polarised, 11 steps): 3.0 min on 16 vCPUs (AMD EPYC)"}, {"method": "PBE", "program": "VASP 6.6.1", "qualified_as": {"net spin moment": "in its own antiferromagnetic order"}, "values": {"magnetic order": "antiferromagnetic", "net spin moment": 0.0, "spin moment of Fe": 3.37}}, {"method": "PBE", "program": "our DFT code", "qualified_as": {"net spin moment": "in its own antiferromagnetic order"}, "values": {"magnetic order": "antiferromagnetic", "net spin moment": 0.0, "spin moment of Fe": 3.36}, "vCPU_hours": 2.4, "longest_run": "Our DFT code, PBE single point with band energies (36 atoms, 120 k-points, bands at 201 k-points, spin-polarised): 57 s on 16 vCPUs (AMD EPYC)"}, {"method": "PBEsol", "program": "our DFT code", "qualified_as": {"net spin moment": "in its own antiferromagnetic order"}, "values": {"magnetic order": "antiferromagnetic", "net spin moment": 0.0, "spin moment of Fe": 3.33}, "vCPU_hours": 2.7, "longest_run": "Our DFT code, PBEsol single point with band energies (36 atoms, 132 k-points, bands at 227 k-points, spin-polarised): 65 s on 16 vCPUs (AMD EPYC)"}, {"method": "PBEsol", "program": "VASP 6.6.1", "qualified_as": {"net spin moment": "in its own antiferromagnetic order"}, "values": {"magnetic order": "antiferromagnetic", "net spin moment": 0.0, "spin moment of Fe": 3.34}}, {"method": "revPBE", "program": "our DFT code", "qualified_as": {"net spin moment": "in its own antiferromagnetic order"}, "values": {"magnetic order": "antiferromagnetic", "net spin moment": 0.0, "spin moment of Fe": 3.38}, "vCPU_hours": 2.9, "longest_run": "Our DFT code, revPBE relaxation (18 atoms, 216 k-points, spin-polarised, 14 steps): 77 s on 16 vCPUs (Intel Xeon)"}, {"method": "RPBE", "program": "our DFT code", "qualified_as": {"net spin moment": "in its own antiferromagnetic order"}, "values": {"magnetic order": "antiferromagnetic", "net spin moment": 0.0, "spin moment of Fe": 3.39}, "vCPU_hours": 3.4, "longest_run": "Our DFT code, RPBE relaxation (18 atoms, 216 k-points, spin-polarised, 17 steps): 60 s on 16 vCPUs (AMD EPYC)"}], "GGAs with dispersion forces": [{"method": "BEEF-vdW", "program": "VASP 6.6.1", "qualified_as": {"net spin moment": "in its own antiferromagnetic order"}, "values": {"magnetic order": "antiferromagnetic", "net spin moment": 0.0, "spin moment of Fe": 3.33}}, {"method": "optB86b-vdW", "program": "VASP 6.6.1", "qualified_as": {"net spin moment": "in its own antiferromagnetic order"}, "values": {"magnetic order": "antiferromagnetic", "net spin moment": 0.0, "spin moment of Fe": 3.36}}, {"method": "optB88-vdW", "program": "VASP 6.6.1", "qualified_as": {"net spin moment": "in its own antiferromagnetic order"}, "values": {"magnetic order": "antiferromagnetic", "net spin moment": 0.0, "spin moment of Fe": 3.36}}, {"method": "PBE+D3", "program": "our DFT code", "qualified_as": {"net spin moment": "in its own antiferromagnetic order"}, "caution": "Some of these results are doubtful; see the notes after them.", "values": {"magnetic order": "antiferromagnetic", "net spin moment": 0.0, "spin moment of Fe": 3.36}, "vCPU_hours": 2.6, "longest_run": "Our DFT code, PBE+D3 relaxation (18 atoms, 216 k-points, spin-polarised, 14 steps): 84 s on 16 vCPUs (AMD EPYC)"}, {"method": "rev-vdW-DF2", "program": "VASP 6.6.1", "qualified_as": {"net spin moment": "in its own antiferromagnetic order"}, "values": {"magnetic order": "antiferromagnetic", "net spin moment": 0.0, "spin moment of Fe": 3.36}}, {"method": "revPBE+D3", "program": "our DFT code", "qualified_as": {"net spin moment": "in its own antiferromagnetic order"}, "caution": "Some of these results are doubtful; see the notes after them.", "values": {"magnetic order": "antiferromagnetic", "net spin moment": 0.0, "spin moment of Fe": 3.38}, "vCPU_hours": 3.1, "longest_run": "Our DFT code, revPBE+D3 relaxation (18 atoms, 240 k-points, spin-polarised, 16 steps): 69 s on 16 vCPUs (AMD EPYC)"}, {"method": "rVV10", "program": "VASP 6.6.1", "qualified_as": {"net spin moment": "in its own antiferromagnetic order"}, "values": {"magnetic order": "antiferromagnetic", "net spin moment": 0.0, "spin moment of Fe": 3.36}}, {"method": "vdW-DF-cx", "program": "VASP 6.6.1", "qualified_as": {"net spin moment": "in its own antiferromagnetic order"}, "values": {"magnetic order": "antiferromagnetic", "net spin moment": 0.0, "spin moment of Fe": 3.35}}, {"method": "vdW-DF2", "program": "VASP 6.6.1", "qualified_as": {"net spin moment": "in its own antiferromagnetic order"}, "values": {"magnetic order": "antiferromagnetic", "net spin moment": 0.0, "spin moment of Fe": 3.3}}, {"method": "vdW-DF3-opt2", "program": "VASP 6.6.1", "qualified_as": {"net spin moment": "in its own antiferromagnetic order"}, "values": {"magnetic order": "antiferromagnetic", "net spin moment": 0.0, "spin moment of Fe": 3.35}}], "meta-GGAs": [{"method": "LAK", "program": "VASP 6.6.1", "qualified_as": {"net spin moment": "in its own antiferromagnetic order"}, "values": {"magnetic order": "antiferromagnetic", "net spin moment": 0.0, "spin moment of Fe": 3.42}}, {"method": "MS2", "program": "VASP 6.6.1", "qualified_as": {"net spin moment": "in its own antiferromagnetic order"}, "values": {"magnetic order": "antiferromagnetic", "net spin moment": 0.0, "spin moment of Fe": 3.32}}, {"method": "revTPSS", "program": "VASP 6.6.1", "qualified_as": {"net spin moment": "in its own antiferromagnetic order"}, "values": {"magnetic order": "antiferromagnetic", "net spin moment": 0.0, "spin moment of Fe": 3.33}}, {"method": "r²SCAN", "program": "our DFT code", "qualified_as": {"net spin moment": "in its own antiferromagnetic order"}, "values": {"magnetic order": "antiferromagnetic", "net spin moment": 0.0, "spin moment of Fe": 3.38}, "vCPU_hours": 3.2, "H100_GPU_hours": 0.0035, "longest_run": "Our DFT code, r²SCAN single point (36 atoms, 120 k-points, spin-polarised): 2.0 min on 4 vCPUs (Intel Xeon 6975P-C)"}, {"method": "r²SCAN", "program": "VASP 6.6.1", "qualified_as": {"net spin moment": "in its own antiferromagnetic order"}, "values": {"magnetic order": "antiferromagnetic", "net spin moment": 0.0, "spin moment of Fe": 3.38}}, {"method": "r²SCAN+D3", "program": "our DFT code", "qualified_as": {"net spin moment": "in its own antiferromagnetic order"}, "caution": "Some of these results are doubtful; see the notes after them.", "values": {"magnetic order": "antiferromagnetic", "net spin moment": 0.0, "spin moment of Fe": 3.38}, "vCPU_hours": 3.7, "longest_run": "Our DFT code, r²SCAN+D3 single point with band energies (36 atoms, 120 k-points, bands at 227 k-points, spin-polarised): 3.3 min on 16 vCPUs (Intel Xeon)"}, {"method": "r²SCAN+D4", "program": "our DFT code", "qualified_as": {"net spin moment": "in its own antiferromagnetic order"}, "values": {"magnetic order": "antiferromagnetic", "net spin moment": 0.0, "spin moment of Fe": 3.38}, "vCPU_hours": 3.4, "longest_run": "Our DFT code, r²SCAN+D4 single point with band energies (36 atoms, 120 k-points, bands at 227 k-points, spin-polarised): 68 s on 16 vCPUs (AMD EPYC)"}, {"method": "r²SCAN+rVV10", "program": "our DFT code", "qualified_as": {"net spin moment": "in its own antiferromagnetic order"}, "values": {"magnetic order": "antiferromagnetic", "net spin moment": 0.0, "spin moment of Fe": 3.38}, "vCPU_hours": 3.6, "longest_run": "Our DFT code, r²SCAN+rVV10 single point (36 atoms, 120 k-points, spin-polarised): 98 s on 16 vCPUs (Intel Xeon)"}], "functionals with a Hubbard U": [{"method": "PBE+U", "program": "our DFT code", "qualified_as": {"net spin moment": "in its own antiferromagnetic order"}, "values": {"magnetic order": "antiferromagnetic", "net spin moment": 0.0, "spin moment of Fe": 3.4}, "vCPU_hours": 2.2, "longest_run": "Our DFT code, PBE+U search for the lowest filling of the orbitals (18 atoms, 20 k-points, spin-polarised, light settings): 61 s on 4 vCPUs (AMD EPYC)"}, {"method": "r²SCAN+U", "program": "our DFT code", "qualified_as": {"net spin moment": "in its own antiferromagnetic order"}, "values": {"magnetic order": "antiferromagnetic", "net spin moment": 0.0, "spin moment of Fe": 3.43}, "vCPU_hours": 2.6, "H100_GPU_hours": 0.0027, "longest_run": "Our DFT code, r²SCAN+U search for the lowest filling of the orbitals (18 atoms, 20 k-points, spin-polarised, light settings): 3.7 min on 4 vCPUs (Intel Xeon 6975P-C)"}, {"method": "PBEsol with its own U and V", "program": "our DFT code", "structure_from": "r²SCAN+U", "calculation": "linear response for U and V", "magnetic_order_of_its_ground_state": "antiferromagnetic", "values": {"spin moment of Fe": 3.42}, "vCPU_hours": 42, "longest_run": "Our DFT code, PBEsol+U+V self-consistent Hubbard parameters by DFPT with ground states and bands (36 atoms, 4 k-points, 6-point q-mesh, spin-polarised): 42 min on 60 vCPUs (Intel Xeon)"}, {"method": "r²SCAN with its own U and V", "program": "our DFT code", "structure_from": "r²SCAN+U", "calculation": "linear response for U and V in r²SCAN", "magnetic_order_of_its_ground_state": "antiferromagnetic", "values": {"spin moment of Fe": 3.46}, "vCPU_hours": 292, "longest_run": "Our DFT code, r²SCAN+U+V self-consistent Hubbard parameters by finite-difference linear response in the cell and a supercell, with ground states and bands (288 atoms, 2 k-points, spin-polarised): 4.9 h on 60 vCPUs (AMD EPYC)"}], "hybrid functionals": [{"method": "B3LYP", "program": "our DFT code", "qualified_as": {"net spin moment": "in its own antiferromagnetic order"}, "values": {"magnetic order": "antiferromagnetic", "net spin moment": 0.0, "spin moment of Fe": 3.41}, "vCPU_hours": 20, "H100_GPU_hours": 0.0035, "longest_run": "Our DFT code, B3LYP single point (36 atoms, 32 k-points, spin-polarised): 17 min on 32 vCPUs (AMD EPYC)"}, {"method": "HSE06", "program": "our DFT code", "qualified_as": {"net spin moment": "in its own antiferromagnetic order"}, "values": {"magnetic order": "antiferromagnetic", "net spin moment": 0.0, "spin moment of Fe": 3.43}, "vCPU_hours": 25, "H100_GPU_hours": 0.0045, "longest_run": "Our DFT code, HSE06 single point (36 atoms, 32 k-points, spin-polarised): 26 min on 32 vCPUs (Intel Xeon)"}, {"method": "HSE06+D3", "program": "our DFT code", "qualified_as": {"net spin moment": "in its own antiferromagnetic order"}, "caution": "Some of these results are doubtful; see the notes after them.", "values": {"magnetic order": "antiferromagnetic", "net spin moment": 0.0, "spin moment of Fe": 3.42}, "vCPU_hours": 15, "longest_run": "Our DFT code, HSE06+D3 single point (36 atoms, 32 k-points, spin-polarised): 8.2 min on 32 vCPUs (AMD EPYC)"}, {"method": "HSEsol", "program": "our DFT code", "qualified_as": {"net spin moment": "in its own antiferromagnetic order"}, "values": {"magnetic order": "antiferromagnetic", "net spin moment": 0.0, "spin moment of Fe": 3.41}, "vCPU_hours": 83, "H100_GPU_hours": 0.0035, "longest_run": "Our DFT code, HSEsol relaxation (36 atoms, 32 k-points, spin-polarised, 8 steps): 86 min on 32 vCPUs (AMD EPYC)"}, {"method": "PBE0", "program": "our DFT code", "qualified_as": {"net spin moment": "in its own antiferromagnetic order"}, "values": {"magnetic order": "antiferromagnetic", "net spin moment": 0.0, "spin moment of Fe": 3.43}, "vCPU_hours": 18, "H100_GPU_hours": 0.0035, "longest_run": "Our DFT code, PBE0 single point (36 atoms, 32 k-points, spin-polarised): 9.3 min on 32 vCPUs (AMD EPYC)"}, {"method": "r²SCAN0", "program": "our DFT code", "qualified_as": {"net spin moment": "in its own antiferromagnetic order"}, "values": {"magnetic order": "antiferromagnetic", "net spin moment": 0.0, "spin moment of Fe": 3.46}, "vCPU_hours": 20, "H100_GPU_hours": 0.0035, "longest_run": "Our DFT code, r²SCAN0 single point (36 atoms, 32 k-points, spin-polarised): 13 min on 32 vCPUs (AMD EPYC)"}, {"method": "r²SCANh", "program": "our DFT code", "qualified_as": {"net spin moment": "in its own antiferromagnetic order"}, "values": {"magnetic order": "antiferromagnetic", "net spin moment": 0.0, "spin moment of Fe": 3.41}, "vCPU_hours": 20, "H100_GPU_hours": 0.0035, "longest_run": "Our DFT code, r²SCANh single point (36 atoms, 32 k-points, spin-polarised): 14 min on 32 vCPUs (Intel Xeon)"}]}, "without_a_value": [{"methods": ["SCAN in VASP"], "why": "Our set-up doesn't run it."}, {"methods": ["r²SCAN in ABINIT"], "why": "It gave no result. It was stopped before it finished."}, {"methods": ["r²SCAN-L in VASP"], "why": "Our set-up doesn't run it."}, {"methods": ["OFR2 in VASP"], "why": "Our set-up doesn't run it."}], "notes_on_the_results": {"notes_on_several_methods": [{"methods": ["PBE+D3", "revPBE+D3", "r²SCAN+D3", "HSE06+D3"], "note": "D3's coefficients change steeply with this crystal's size, which may have given it a false cell, energy, modulus or magnetic order."}]}}